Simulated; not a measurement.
{"formula": "NdGdH2Cl4", "space_group": "P-6m2", "property": "band gap", "method": {"name": "HSE06, without phonons or spin–orbit coupling", "program": "our DFT code"}, "notes": ["Whether the gap is direct is judged in the zone of the magnetic cell, which is 4 times as large as the crystal's primitive cell and folds its bands.", "Real 4f levels can lie within the gap, and absorb light below it.", "HSE06 with spin–orbit coupling isn't set up here for magnets.", "The remaining notes are on the crystal's structure and ground state.", "Nd is calculated as trivalent, with its 4f electrons held in the core, so their moment and levels are left out. Its PAW file is pslibrary's, regenerated with an added f projector that was set by agreement with VASP.", "r²SCAN+rVV10 can choose the wrong magnetic order, or give one to a crystal that really has none."], "structure": {"cell": {"a": 3.846, "c": 12.928}, "sites": [["Nd", "1a", 0, 0, 0], ["Gd", "1b", 0, 0, 0.5], ["H", "1c", "1/3", "2/3", 0], ["H", "1f", "2/3", "1/3", 0.5], ["Cl", "2h", "1/3", "2/3", 0.3656], ["Cl", "2i", "2/3", "1/3", 0.1395]], "relaxed_in": "r²SCAN+rVV10", "starting_structure": "a calculated one from the Open Quantum Materials Database"}, "values": {"band_gap_eV": 5.22, "gap_type": "direct", "least_direct_gap_eV": 5.22, "band_gap_with_spin_orbit_eV": null}, "ground_state": {"method": "r²SCAN+rVV10", "program": "our DFT code", "energy_above_hull_meV_per_atom": 4, "band_gap_eV": 3.71, "magnetic_order_without_the_4f_moments_of_Nd": "antiferromagnetic"}, "notes_on_the_results": {"on_the_method": {"known_error": "In our tests on ten ionic halides to which it gave 4 to 6 eV, HSE06 was 1.1 to 2.6 eV narrower than the measured band gap."}}, "run_times": {"this_property": ["Our DFT code, HSE06 single point with band energies (32 atoms, 15 k-points, bands at 5 k-points, spin-polarised): 8.3 min on 32 vCPUs (Intel Xeon)."]}}